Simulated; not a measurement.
{"formula": "Fr2BiCuBr6", "space_group": "Fm-3m", "property": "orbital make-up of the electronic states", "method": {"name": "r²SCAN+rVV10, with Löwdin's projections of the states", "program": "our DFT code", "known_error": "In our tests on 61 crystals, our DFT code and VASP agreed within 0.05 eV on a centre and 1 point on a share nine times in ten, but another choice of orbitals often changes a share by 10 to 60% of itself, and typically moves a centre by 0.1 eV, or by 0.3 for an early metal's d and 0.7 for a metal's p."}, "notes": ["Our DFT code projects the states on free atoms' orbitals, made orthogonal by Löwdin's method, and our own script averages over energy, so counts and shares are approximate.", "A shell's centre is the mean energy of the middle 80% of its filled states, over all its element's atoms, and its marks are the means around their 10% and 90% points. Its count includes its share of the bonds, so a formally empty shell has one too.", "Energies are from the valence-band top, and states are counted down to −12 eV, or −17 for Bi 6s, Bi 6p and Br 4p. A shell may have gaps between its marks, so its centre is a mean and needn't be a level. Weight in a distant band can pull a mark far out, and the centre too.", "The shares of the highest filled and the lowest empty state are means over any states that are degenerate with them. Those within 0.3 eV can differ, since a flatter band nearby can outweigh that state.", "The rest of the states lies in shells that aren't named, such as most elements' outer s, or in no orbital, as between the atoms. Most metals' empty p shells aren't projected on, so their neighbours' counts and shares take in part of that weight.", "These states are calculated without spin–orbit coupling, which would split Bi 6p and Br 4p.", "The remaining notes are on the crystal's structure and ground state.", "Nearly all the compounds of Fr from which the hull is built are copies of like elements' compounds, so a missing competing phase is likelier than usual.", "r²SCAN binds monovalent Cu in halides too weakly against divalent Cu and the metal, by 0.3 to 0.5 eV for each Cu atom in our tests against measurement. So it makes the real CuCl, CuBr and CuI unstable, and halides with less Cu too stable.", "r²SCAN+rVV10 puts Cu's and Ag's filled d levels too high, so such a compound's gap is typically 1 to 2 eV too narrow, and can close.", "With spin–orbit coupling a gap in r²SCAN+rVV10 is usually too narrow, so it needn't be nearer the real one than the gap without."], "structure": {"cell": {"a": 10.997}, "sites": [["Fr", "8c", 0.25, 0.25, 0.25], ["Bi", "4a", 0, 0, 0], ["Cu", "4b", 0.5, 0.5, 0.5], ["Br", "24e", 0.2607, 0, 0]], "relaxed_in": "r²SCAN+rVV10", "starting_structure": "a guess, made by putting other elements into another crystal's structure, with its cell estimated from like compounds, by learned potentials and a fit to DFT's volumes"}, "values": {"filled_shells": {"Bi 6s": {"electrons_per_atom": 2.0, "centre_eV": -10.83, "lower_mark_eV": -14.0, "upper_mark_eV": -4.4}, "Bi 6p": {"electrons_per_atom": 2.1, "centre_eV": null, "lower_mark_eV": null, "upper_mark_eV": -1.3}, "Cu 3d": {"electrons_per_atom": 9.8, "centre_eV": -1.2, "lower_mark_eV": -3.1, "upper_mark_eV": -0.5}, "Br 4p": {"electrons_per_atom": 5.5, "centre_eV": -3.01, "lower_mark_eV": -4.9, "upper_mark_eV": -1.9}}, "shares_within_0.3_eV_of_the_valence_band_top_percent": {"Cu 3d": 57, "Br 4p": 35, "Bi 6s": 4, "Bi 6p": 2, "the rest": 2}, "shares_within_0.3_eV_of_the_conduction_band_bottom_percent": {"Bi 6p": 56, "Br 4p": 10, "Cu 3d": 1, "the rest": 33}, "shares_of_the_highest_filled_state_percent": {"Cu 3d": 55, "Br 4p": 39, "Bi 6s": 5, "the rest": 1}, "shares_of_the_lowest_empty_state_percent": {"Bi 6p": 57, "Br 4p": 5, "Cu 3d": 1, "the rest": 36}}, "ground_state": {"method": "r²SCAN+rVV10", "program": "our DFT code", "energy_above_hull_meV_per_atom": 13, "magnetic_order": "none"}, "notes_on_the_results": {"notes": ["Part of Bi 6p lies far down, among the s bands, which pull its lower mark down to −13.7 eV, and can pull its centre too, which comes out at −5.29 eV, so neither is given as a value."]}, "run_times": {"this_property": ["Our DFT code, r²SCAN+rVV10 single point with density of states (10 atoms, 4×4×4 k-mesh, 9×9×9 k-mesh for the density of states): 21 s on 16 vCPUs (Intel Xeon)."]}}